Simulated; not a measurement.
{"reaction": "[SnCl₄(OH)₂]²⁻ + 2 H⁺ + 2 e⁻ ⇌ [SnCl₄]²⁻ + 2 H₂O", "what": "Reduction of Sn(IV) with 4 × chloride, at a net charge of −2, to Sn(II), with a proton for each electron", "ligand": {"name": "chloride", "as_a_neutral_molecule": "HCl", "SMILES_without_its_movable_protons,_and_with_its_donors_numbered": "[Cl-:1]"}, "about": "An equilibrium in water at 25 °C and infinite dilution, of the sort that decides what wet etches, cleans and polishes dissolve and keep in solution. A complex here has one central atom, and is given in its lowest form found, with whatever number of bound waters that has. Ions and ligands are crossed to fill series, so many of these species would really precipitate, polymerise or react further, or form too slowly to be seen, and none of that is considered.", "series": ["Reduction of M(IV) with 4 × chloride, at a net charge of −2, to M(II), with a proton for each electron", "Reduction of Sn(IV) with 4 × L, at a net charge of −2, to Sn(II), with a proton for each electron", "Reduction of Sn(IV) with n × chloride, at a net charge of −2, to Sn(II), with a proton for each electron", "Reduction of Sn(IV) with 4 × chloride, at a net charge of q, to Sn(II), with a proton for each electron"], "method": {"solvent": "There are two models of the water, both inside a continuum. The fuller one gives each solute 12 explicit outer waters, beyond any that are bound to its centre. The other has no outer waters. The continuum has no hydrogen bonds, and hydrates small or highly charged ions too weakly, so without outer waters a reaction that neutralises charge is often too favourable by many powers of ten.", "structures": "The learned potential OrbMol-v2, with a cheap continuum and corrections from DFT, searched the number of bound waters, the donors, the protons' places, the shape and the conformation. The lowest forms were then relaxed in B3LYP-D4 by PySCF, in C-PCM water with SMD's radii, with def2-SVP on H to F, def2-TZVP on heavier atoms (less the main groups' f functions), and diffuse functions on N, chalcogens and halogens. They were ranked by their free energy in ωB97M-V, the main method, less 8 kJ/mol for each bound water, which is our estimate of its gain from outer waters. The lowest was given outer waters, as were any close second and any likely form with one or two more bound waters, which may last only among outer ones. The lowest of those was then taken, by that method and the potential's vibrations, or by DFT's own where those were in doubt. It's used in every method. The model with no outer waters uses the form from which that cluster was begun, which needn't be its own lowest. Except under its clusters, a species is described below as it is with no outer waters.", "outer_waters": "The learned potential searched about 250 arrangements of the outer waters on that form, and B3LYP-D4 relaxed the whole of the likeliest cluster in which the solute keeps its protons and ligands. Its vibrations are from one-sided differences of DFT's forces, less the potential's estimate of their anharmonic error. A solute X has the chemical potential of X(H₂O)₁₂, less that of (H₂O)₁₂ at a twelfth of the liquid's concentration. One minimum so stands for the liquid's many arrangements. Bound waters may come off as it relaxes, which leaves more than 12 outer ones, and those further ones are subtracted at water's own chemical potential. The solute's conformation isn't searched again among the waters, so it may keep an inner hydrogen bond that they would really open. A free ligand, or an ion with only water's ligands, usually has the mean of two or three independent searches. Any CCSD(T) value with outer waters is ωB97M-V's, plus what CCSD(T) changes in the reaction without them, in which each proton is for this counted as H₃O⁺ less H₂O. There is none if a species has another form among the waters.", "free_energies": "All methods share the terms for nuclear motion: a rigid rotor with B3LYP-D4's unscaled harmonic vibrations, from differences of its forces, with Grimme's free-rotor entropy for modes under about 100 cm⁻¹. Small imaginary wavenumbers, which waters' nearly free turns often give, count as real. The terms include the spin's multiplicity and the symmetry number, which for a complex and its clusters is that of its donors on the nearest ideal polyhedron, halved if it's chiral and its ligand isn't. A linear complex has the whole molecule's, if that is larger. Other forms, conformers and orbital degeneracy aren't counted. Solutes are at 1 mol/L, and water is the pure liquid.", "energies": "Final energies are single points by PySCF, in the def2-TZVPD basis with density fitting, in SMD's continuum of water at 25 °C, with SMD18's radii for Br and I and at least 2 Å for each metal. Elements past Kr have def2's scalar-relativistic core potentials, and there is no other relativity, no spin–orbit coupling and no counterpoise correction. The second continuum is C-PCM, with 1.2 times the van der Waals radii (1.32 Å for H, and at least 2.4 Å for metals) and no surface tensions. The values in a vacuum are on the same structures. There most ions with two or more negative charges don't bind their last electrons, which only the basis holds in. CCSD(T) is a composite estimate of its basis limit in a vacuum, with ωB97M-V's solvation energy added: Hartree–Fock in quadruple zeta, MP2's correlation extrapolated from triple and quadruple zeta (both by PySCF), and Psi4's DLPNO-CCSD(T) less its local MP2 in triple zeta, with its normal cut-offs, but for a tight one on pairs and looser ones on triples. The bases are jun-cc-pV(n+d)Z for H, B to F and Al to Cl, cc-pwCVnZ for the d block, and aug-cc-pwCVnZ less its highest diffuse shell for the heavier p block, with core potentials from Cu on. The d block's outer cores and the heavier p block's d shells are correlated, and other cores are frozen. On 14 small reactions of ours, the local approximation was 0.014 eV (0.6% of their mean size) from canonical CCSD(T) on average, and at most 0.04 eV (3%), and bound every complex a little too weakly.", "water": "With outer waters, a water molecule's chemical potential is the step from (H₂O)₁₂ to (H₂O)₁₃, by the means of about 16 searches of each. Without them, it's that of one molecule in the continuum, at 55.34 mol/L.", "electrons": "The electron is at the standard hydrogen electrode, with H₂ gas at 1 bar calculated in the same method.", "properties": "Charges, spins and Wiberg's bond orders are of ωB97M-V's orbitals in SMD, in intrinsic atomic orbitals that are built on the free atoms' Hartree–Fock orbitals. The frontier levels are that calculation's too, where the lowest empty one is often a diffuse state, and the dipole is about the centre of mass.", "tests": "Of 464 species that were searched again with twice the starts, 13 came out over 14 kJ/mol lower with outer waters, which is 2.5 powers of ten in a constant, and 13 as much higher. The largest fall was 25 kJ/mol. Of 925 searches of outer waters on ions that had several, 1 ended over 25 kJ/mol above their middle one, or the lower of two. Such a stray is left out, but wouldn't be noticed in a complex with a ligand, which nearly always has only one. In 189 reactions with no outer waters, ωB97M-V/def2-QZVPPD was 2.9 kJ/mol from the main method on average (4.2% of their free energies' mean size). In 189 reactions with no outer waters, ωB97M-V by Psi4 was 0.9 kJ/mol from the main method on average (1.3% of their free energies' mean size).", "runs": "The runs below include those on rival forms, whose warnings needn't apply to the forms that are used."}, "results": [{"model": "with 12 outer waters", "equation": "[SnCl₄(OH)₂]²⁻ + 2 H⁺ + 2 e⁻ ⇌ [SnCl₄]²⁻ + 2 H₂O", "known_error": "Against 76 potentials that were measured, or follow from measured constants, ωB97M-V's values with 12 outer waters were 0.20 V off on average (34% of their mean size), with a mean error of +0.12. The other methods' average misses were: PBE0-D3(BJ) 0.19, r²SCAN-D4 0.31, CCSD(T) 0.08 (on 12). Between like-charged cases that differ only in the ion or the ligand, the 104 changes were off by 35% of their measured mean size, and 96% of the 83 of 0.2 V or more had the right sign. Within one oxidation state, the 46 changes were off by 14% of their measured mean size, and 100% of the 35 of 0.2 V or more had the right sign. The check of ωB97M-V, whose marks were 0.3 V, 50% and 85%, was passed. For the 2 with this case's charges, the mean error was −0.12. For the 4 with this ion, the mean error was −0.08. For the 6 with this ligand, the mean error was +0.02, with a standard deviation of 0.19.", "scatter": "Independent searches of one solute's outer waters scatter by about 6 kJ/mol, which here is a standard deviation of about 0.04 in the value.", "standard potential against the hydrogen electrode, in V": {"ωB97M-V": 0.25, "PBE0-D3(BJ)": 0.39, "r²SCAN-D4": 0.19, "CCSD(T)": 0.22}, "agreement": "The 4 methods agree in sign, and span 0.20, or 80% of ωB97M-V's value. They share the structures and the model of the water, whose errors aren't in that spread."}, {"model": "with no outer waters", "equation": "[SnCl₄(OH)₂]²⁻ + 2 H⁺ + 2 e⁻ ⇌ [SnCl₄]²⁻ + 2 H₂O", "known_error": "Against 76 potentials that were measured, or follow from measured constants, ωB97M-V's values with no outer waters were 0.47 V off on average (83% of their mean size), with a mean error of +0.43. The other methods' average misses were: PBE0-D3(BJ) 0.36, r²SCAN-D4 0.27, LC-ωPBE-D3(BJ) 0.44, CCSD(T) 0.29 (on 12). Between like-charged cases that differ only in the ion or the ligand, the 104 changes were off by 29% of their measured mean size, and 99% of the 83 of 0.2 V or more had the right sign. Within one oxidation state, the 46 changes were off by 18% of their measured mean size, and 100% of the 35 of 0.2 V or more had the right sign. The check of ωB97M-V, whose marks were 0.3 V, 50% and 85%, was missed. For the 2 with this case's charges, the mean error was −0.19. For the 4 with this ion, the mean error was +0.70. For the 6 with this ligand, the mean error was +0.51, with a standard deviation of 0.38.", "standard potential against the hydrogen electrode, in V": {"ωB97M-V": 0.28, "PBE0-D3(BJ)": 0.36, "r²SCAN-D4": 0.19, "LC-ωPBE-D3(BJ)": 0.17, "CCSD(T)": 0.26}, "agreement": "The 5 methods agree in sign, and span 0.19, or 68% of ωB97M-V's value. They share the structures and the model of the water, whose errors aren't in that spread.", "in_another_continuum": {"ωB97M-V in C-PCM": 0.36}}], "change_per_unit_of_pH_V": -0.059, "free_energy's_parts_kJ_per_mol, with H₂ as the reductant": {"ωB97M-V energy in a vacuum": -20.2, "ωB97M-V SMD solvation": -21.7, "B3LYP-D4 nuclear motion, with spin and symmetry": -12.2, "total with no outer waters": -54.2, "ωB97M-V change to the model with outer waters": 6.3, "total with 12 outer waters": -47.8}, "species": [{"species": "[SnCl₄(OH)₂]²⁻", "spin": "singlet", "coordination_number": 6, "shape": "octahedral", "opposite_each_other": ["Cl and Cl", "Cl and Cl", "OH and OH"], "bonds_to_the_centre": [{"donor": "Cl", "B3LYP-D4_lengths_Å": [2.501, 2.501, 2.537, 2.537], "ωB97M-V_bond_orders": [0.56, 0.56, 0.52, 0.52]}, {"donor": "OH", "B3LYP-D4_lengths_Å": [2.053, 2.053], "ωB97M-V_bond_orders": [0.56, 0.56]}], "ωB97M-V_charges_e": {"Sn": 1.51, "Cl, on average": -0.59, "OH, on average": -0.58}, "most_positive_proton": {"on": "O", "ωB97M-V_charge_e": 0.379, "B3LYP-D4_bond_length_Å": 0.971}, "ωB97M-V_levels_eV": {"highest filled": -9.598, "lowest empty": 0.177}, "ωB97M-V_dipole_D": 1.88, "ωB97M-V_SMD_solvation_energy_kJ_per_mol": -723.9, "CCSD_T1_diagnostic": 0.0129, "B3LYP-D4_zero_point_energy_kJ_per_mol": 77.6, "symmetry_number": 8, "searched": {"relaxations by the learned potential": 352, "constitutions ranked by DFT": 4, "forms that DFT began to relax": 8}, "B3LYP-D4_harmonic_wavenumbers_cm⁻¹": "89 97 100 127 150 175 178 187 189 205 224 230 238 257 261 471 520 868 871 3765 3766", "B3LYP-D4_atoms_Å": "Sn 0.000 0.000 0.000; Cl 2.085 -0.441 -1.376; Cl 0.386 -2.122 1.267; Cl -1.938 0.570 1.474; Cl -0.490 2.032 -1.438; O -1.172 -1.088 -1.288; O 1.181 1.094 1.274; H -1.508 -0.471 -1.959; H 2.091 1.036 0.940", "its_clusters_with_outer_waters": [{"hydrogen_bonds_given_to_the_outer_waters": 2, "hydrogen_bonds_taken_from_them": 7, "ωB97M-V_charge_on_them_e": -0.38, "B3LYP-D4_bonds_to_the_centre_Å": {"Cl": [2.506, 2.507, 2.51, 2.511], "OH": [2.047, 2.06]}, "ωB97M-V_chemical_potential_less_that_with_no_outer_waters_kJ_per_mol": 0.2}], "the_first_cluster's_B3LYP-D4_atoms_Å": "Sn 0.000 0.000 0.000; Cl 2.183 -0.885 -0.854; Cl -0.011 -1.753 1.797; Cl -2.152 0.941 0.876; Cl -0.015 1.720 -1.827; O -1.032 -1.324 -1.171; O 0.971 1.293 1.277; H -1.439 -0.882 -1.953; H 1.925 1.062 1.372; O 0.181 1.382 3.859; H -0.413 0.629 3.995; H 0.442 1.322 2.901; O -3.337 -2.454 -0.250; H -3.224 -3.376 -0.573; H -2.474 -2.023 -0.478; O 4.007 3.547 0.696; H 3.044 3.758 0.635; H 4.342 4.102 1.417; O -0.243 -3.841 -1.810; H 0.369 -4.092 -1.084; H -0.480 -2.899 -1.604; O -1.470 4.130 1.178; H -1.729 3.204 1.007; H -0.522 4.154 0.920; O 3.740 0.894 1.447; H 3.738 0.364 0.632; H 3.927 1.819 1.156; O -4.752 -0.870 -1.954; H -4.317 -1.511 -1.331; H -5.334 -1.410 -2.509; O -2.672 -4.972 -1.305; H -1.755 -4.637 -1.491; H -2.558 -5.651 -0.623; O -1.168 3.831 3.972; H -0.710 2.960 3.980; H -1.308 4.007 3.016; O -2.448 -0.135 -3.273; H -3.323 -0.315 -2.849; H -2.234 0.785 -3.052; O 1.249 3.813 0.470; H 1.123 2.866 0.773; H 1.118 3.758 -0.491; O 1.424 -4.309 0.410; H 1.079 -3.523 0.881; H 1.126 -5.061 0.945"}, {"species": "[SnCl₄]²⁻", "spin": "singlet", "coordination_number": 4, "shape": "distorted seesaw", "bonds_to_the_centre": [{"donor": "Cl", "B3LYP-D4_lengths_Å": [2.58, 2.581, 2.855, 2.859], "ωB97M-V_bond_orders": [0.62, 0.62, 0.37, 0.37]}], "ωB97M-V_charges_e": {"Sn": 0.75, "Cl, on average": -0.69}, "ωB97M-V_levels_eV": {"highest filled": -7.841, "lowest empty": 0.774}, "ωB97M-V_dipole_D": 3.88, "ωB97M-V_SMD_solvation_energy_kJ_per_mol": -684.0, "CCSD_T1_diagnostic": 0.0121, "B3LYP-D4_zero_point_energy_kJ_per_mol": 6.2, "symmetry_number": 2, "searched": {"relaxations by the learned potential": 352, "constitutions ranked by DFT": 10, "forms that DFT began to relax": 13}, "B3LYP-D4_harmonic_wavenumbers_cm⁻¹": "48 53 73 86 99 109 140 204 230", "B3LYP-D4_atoms_Å": "Sn 0.000 0.000 0.000; Cl -1.015 -1.545 1.799; Cl 1.808 0.965 1.569; Cl 1.762 -2.079 -0.864; Cl -1.809 2.097 0.695", "its_clusters_with_outer_waters": [{"hydrogen_bonds_given_to_the_outer_waters": 0, "hydrogen_bonds_taken_from_them": 9, "ωB97M-V_charge_on_them_e": -0.47, "B3LYP-D4_bonds_to_the_centre_Å": {"Cl": [2.587, 2.593, 2.765, 2.997]}, "ωB97M-V_chemical_potential_less_that_with_no_outer_waters_kJ_per_mol": -11.5}], "the_first_cluster's_B3LYP-D4_atoms_Å": "Sn 0.000 0.000 0.000; Cl -0.057 -1.944 1.706; Cl 1.064 1.720 1.622; Cl 2.707 -0.986 -0.827; Cl -2.520 0.806 0.804; O 1.086 -0.306 5.666; H 1.702 -0.585 4.948; H 0.673 0.529 5.338; O -0.840 -2.126 4.940; H -0.663 -2.155 3.982; H -0.175 -1.471 5.276; O -4.703 3.288 4.462; H -4.013 2.605 4.279; H -5.536 2.794 4.479; O -0.108 1.980 4.652; H -1.060 1.786 4.467; H 0.298 1.977 3.765; O -3.903 -1.797 2.078; H -3.485 -1.038 1.616; H -4.841 -1.743 1.835; O -3.383 -1.078 4.730; H -2.486 -1.463 4.882; H -3.631 -1.394 3.831; O 4.476 -0.478 1.812; H 4.499 0.504 1.734; H 3.990 -0.749 1.005; O 4.167 1.775 -1.433; H 5.018 1.583 -1.855; H 3.725 0.901 -1.354; O -2.716 1.439 3.957; H -2.976 0.538 4.293; H -2.629 1.314 2.989; O 2.571 -1.392 3.590; H 1.834 -1.577 2.977; H 3.275 -1.008 3.013; O 4.274 2.267 1.304; H 4.326 2.171 0.324; H 3.314 2.250 1.477; O 0.681 -2.879 -2.484; H -0.178 -2.482 -2.271; H 1.325 -2.326 -1.996"}], "run_times": ["a search by a learned potential (OrbMol-v2, with a cheap continuum), with single points by B3LYP-D4 in C-PCM water in PySCF, 3 runs (3 to 11 atoms): 18 to 114 s each on 8 vCPUs (AMD EPYC).", "relaxation of the likeliest forms by B3LYP-D4 in C-PCM water, in PySCF, 3 runs (8 to 11 atoms): 87 to 258 s each on 8 vCPUs (AMD EPYC, Intel Xeon).", "a search by a learned potential (OrbMol-v2, with a cheap continuum), with single points and forces by B3LYP-D4 in C-PCM water in PySCF, 2 runs (9 to 11 atoms): 97 to 99 s each on 8 vCPUs (AMD EPYC, Intel Xeon).", "relaxation of the likeliest forms by B3LYP-D4 in C-PCM water, in PySCF (3 atoms): 17 s on 4 vCPUs (AMD EPYC).", "vibrations by B3LYP-D4 in C-PCM water, in PySCF, 3 runs (2 to 5 atoms): 5 to 106 s each on 4 vCPUs (AMD EPYC, Intel Xeon).", "def2-TZVPD single points in PySCF, in four functionals in SMD water, and in ωB97M-V also in C-PCM and a vacuum, 8 runs (2 to 9 atoms): 5 to 188 s each on 4 vCPUs (AMD EPYC, Intel Xeon).", "vibrations by B3LYP-D4 in C-PCM water, in PySCF (9 atoms): 131 s on 16 vCPUs (AMD EPYC).", "a search of outer waters by a learned potential (OrbMol-v2, with a cheap continuum), 3 runs (41 to 45 atoms): 632 to 708 s each on 32 vCPUs (AMD EPYC).", "relaxation with outer waters by B3LYP-D4 in C-PCM water, in PySCF, 3 runs (41 to 45 atoms): 625 to 1,043 s each on 16 vCPUs (AMD EPYC, Intel Xeon).", "vibrations with outer waters by B3LYP-D4 in C-PCM water, in PySCF, 3 runs (41 to 45 atoms): 1,398 to 1,926 s each on 32 vCPUs (AMD EPYC, Intel Xeon).", "def2-TZVPD single points in PySCF, in three functionals in SMD water, 2 runs (41 to 45 atoms): 540 to 746 s each on 16 vCPUs (Intel Xeon).", "a search for forms with more bound waters by a learned potential (OrbMol-v2, with a cheap continuum), with single points by B3LYP-D4 in C-PCM water in PySCF (8 atoms): 22 s on 8 vCPUs (AMD EPYC).", "relaxation by B3LYP-D4 in C-PCM water, in PySCF (2 atoms): 17 s on 4 vCPUs (AMD EPYC)."]}